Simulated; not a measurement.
{"formula": "PdZn", "space_group": "P4/mmm", "property": "surface energy and work function", "of": {"face": "(0 0 1)", "termination": "half a plane of Zn, with Pd at 1.67 Å beneath it as cut"}, "method": {"name": "r²SCAN on a slab", "program": "dft", "known_error": "In our r²SCAN tests, work functions were 0.2 eV too low on average and up to 0.7 (37 faces of 16 crystals), and five elements' mean surface energies within 21% of measurement; compounds' are untested."}, "notes": ["The surface stress is rough: in our test on one face of a metal, it went from 0.8 to 1.9 N/m with the mesh and the thickness.", "The cut leaves half of one plane on each side, and a face that ends in a whole plane can have very different values.", "The cut breaks 48.1 Pd–Zn (2.64 Å) and 12.0 Zn–Zn (2.88 Å) bonds per nm², for the two new faces together.", "The slab is bare and stoichiometric. A learned potential (PET-OMat) chose its cut and starting positions, from which r²SCAN relaxed it. A reconstruction may have been missed, and no other thickness was tried."], "caution": "The crystal's structure or ground state is in some doubt; see the notes after the results.", "values": {"surface_energy_J_per_m2": 1.68, "work_function_eV": 4.09, "tensile_surface_stress_averaged_over_directions_N_per_m": 0.3, "outer_atoms_move_out_from_slab_middle_A": {"Zn": -0.28}}, "structure": {"cell": {"a": 2.885, "c": 3.346}, "sites": [["Pd", "1a", 0, 0, 0], ["Zn", "1d", 0.5, 0.5, 0.5]], "relaxed_in": "r²SCAN", "starting_structure": "a measured one from the Crystallography Open Database", "slab": {"atoms": 20, "thickness_A": 16.7, "surface_cell": {"a": 2.88, "b": 5.77, "gamma": 90.0}}}, "ground_state": {"method": "r²SCAN", "program": "dft", "energy_above_hull_meV_per_atom": 0, "magnetic_order": "none"}, "notes_on_the_results": {"notes": ["Another cut of this face gives 1.77 J/m², as the mean of its two sides.", "The remaining notes are on the crystal's structure and ground state.", "Learned potentials relaxed some other structures of this formula and put them higher, and DFT didn't calculate them, so one may still be lower."]}, "run_times": {"this_property": ["The learned potential PET-OMat, first guess at the structure, which DFT may not use (2 atoms): 10 s on 4 vCPUs (AMD EPYC).", "The learned potential PET-OMat, screening and relaxations of candidate slabs, 3 runs (at most 112 atoms): from 19 s (1 face) to 49 s (12 faces) on 16 vCPUs, summing to 90 s.", "r²SCAN relaxation in a fixed cell, 6 runs (cell with vacuum): from 8 s (10 atoms, 169 k-points, 4 steps) to 22 s (20 atoms, 78 k-points, 4 steps) on 16 vCPUs (AMD EPYC), summing to 96 s.", "r²SCAN single point, 4 runs (cell with vacuum): from 13 s (14 atoms, 247 k-points) to 34 s (20 atoms, 190 k-points) on 16 vCPUs (AMD EPYC), summing to 1.7 min.", "r²SCAN single point, 7 runs: from 10 s (2 atoms, 7,220 k-points) to 39 s (10 atoms, 323 k-points, cell with vacuum) on 4 vCPUs (AMD EPYC), summing to 2.5 min.", "Together these used 87 vCPU-minutes.", "These runs were for 6 cuts of its faces together."]}}